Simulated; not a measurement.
{"formula": "CuAlO2", "space_group": "R-3m", "property": "relaxed structure and formation energy", "method": {"name": "r²SCAN", "program": "dft", "known_error": "On oxides and halides in our tests, it missed measured formation enthalpies by 0.07 eV per atom and volumes by 1% on average. Its competing phases and elements may have used one too. Put on one zero, their energies agreed within 0.13 meV per atom in nine of ten, but about one magnetic run in fifty ended in another state."}, "notes": ["A learned potential took the relaxation's first steps, and DFT finished it. No distortion of lower symmetry was looked for, except any that an order of spins or orbitals brings, so the crystal may be unstable against one.", "The hull is built from a list of measured and predicted phases of these elements, in the same method. Most of those were relaxed by a learned potential and then loosely by DFT, which in a few left the potential's cell as it was.", "In our tests the cohesive energies of 22 transition metals missed by 0.4 eV per atom on average, and a compound carries its elements' errors in proportion.", "The formation energy is relative to fcc Cu, fcc Al and O₂ molecules.", "r²SCAN binds monovalent Cu in oxides too weakly against divalent Cu and the metal, by about 0.1 eV for each Cu atom in our test against measurement. So it makes Cu₂O unstable against CuO and Cu, though the real one is stable.", "r²SCAN puts Cu's and Ag's filled d levels too high, so such a compound's gap is typically 0.8 to 1.5 eV too narrow, and can close."], "structure": {"cell": {"a": 2.845, "c": 16.943}, "sites": [["Cu", "3a", 0, 0, 0], ["Al", "3b", 0, 0, 0.5], ["O", "6c", 0, 0, 0.1098]], "relaxed_in": "r²SCAN", "before_relaxation": {"source": "a calculated one from the Materials Project", "space_group": "R-3m", "cell": {"a": 2.842, "c": 16.943}, "sites": [["Cu", "3a", 0, 0, 0], ["Al", "3b", 0, 0, 0.5], ["O", "6c", 0, 0, 0.1099]]}}, "values": {"formation_energy_eV_per_atom": -2.287, "energy_above_hull_meV_per_atom": 0, "cohesive_energy_eV_per_atom": 5.58, "band_gap_eV": 2.24, "gap_is_direct": false, "least_direct_gap_eV": 2.86, "density_g_per_cm3": 5.14, "volume_Å3_per_atom": 9.9, "magnetic_order": "none", "dimensions_of_bonding": 3, "is_polar": false, "nearest_neighbours_Å": {"Cu–O": 1.86, "Al–O": 1.9}, "neighbours": {"Cu": "2 O at 1.86 Å (180° apart) and 6 Cu at 2.84 Å", "Al": "6 O at 1.90 Å [AlO₆ octahedron, angles 83 to 97°]", "O": "1 Cu at 1.86 Å and 3 Al at 1.90 Å"}, "shortest_distances_of_other_pairs_Å": {"Al–Al": 2.84, "Cu–Al": 3.27}, "lowest_mixture_of_other_formulas": [{"formula": "Al2O3", "space_group": "R-3c", "share_of_atoms": 0.625, "formation_energy_eV_per_atom": -3.308, "structure_is_from": "the Materials Project"}, {"formula": "CuO", "space_group": "C2/c", "share_of_atoms": 0.25, "formation_energy_eV_per_atom": -0.771, "structure_is_from": "the Materials Project"}, {"formula": "Cu", "share_of_atoms": 0.125}], "energy_above_that_mixture_meV_per_atom": -27}, "measured": ["The measured bulk modulus is 200 ± 10 GPa, by x-ray diffraction under pressure, on a single crystal (quoted by Garg et al., arXiv:1409.3333, 2014).", "The measured highest Raman-active phonon that isn't an LO mode is 767 cm⁻¹, by Raman scattering (quoted by Salke et al., Vibrational Spectroscopy, 2015).", "The measured static permittivity is 5.5, along c, at room temperature, by infrared reflectance, on a single crystal (Ferrer-Roca et al., Physical Review B, 2024).", "The measured electronic permittivity is 3.6, along c (quoted by Ferrer-Roca et al., Physical Review B, 2024).", "The measured electronic permittivity is 5.1, in the basal plane, from optical interference measurements, on a single crystal (Pellicer-Porres et al., Semiconductor Science and Technology, 2008).", "The measured hole mobility is 3 cm²/(V s), in the basal plane, at 300 K, on a single crystal (quoted by Ganose et al., arXiv:2008.09734, 2020).", "The measured quadrupole coupling of its Cu atoms is 56.24 MHz, for ⁶³Cu, at 298 K, by nuclear quadrupole resonance (Ogloblichev et al., Applied Magnetic Resonance, 2019).", "A measured gap includes the effects of vibrations and of spin–orbit coupling, which usually narrow it, and an optical one is lower again by the exciton's binding. Where the gap is indirect, a value that isn't said to be direct or indirect may be the lowest direct gap.", "Measured: density 5.06 g/cm³ (delafossite).", "Measured: density 5.104 g/cm³ (rhombohedral, X-ray).", "Measured: volume 10.04 Å³/atom (diffraction)."], "notes_on_the_results": {"notes": ["Through its 6 O, Al shares edges with 6 Al. That count leaves out Cu.", "Another structure of this formula, a measured one (COD 9008313) in space group P6_3/mmc, is level with the crystal, and has nearly the same volume.", "The relaxed crystal is itself among the listed phases, one from the Materials Project, and the Materials Project or the COD lists a sample in its space group.", "No moments survive from a start with parallel spins.", "The band gap is indirect, from a point near k = (0.2, 0.4, 1) to Γ. The least direct gap lies at a point near k = (0.46, 0, 1.02). Here k is in the reciprocal axes of the conventional cell."]}, "run_times": {"relaxation_and_ground_state": ["r²SCAN single point, 2 runs (4 atoms): 5 s (1,323 k-points) and 7 s (256 k-points, spin-polarised) on 4 vCPUs (Intel Xeon).", "r²SCAN relaxation (4 atoms, 256 k-points, 6 steps): 5 s on 4 vCPUs (Intel Xeon).", "r²SCAN single point with band energies, 2 runs (4 atoms, 256 k-points): 5 s (bands at 157 k-points) and 5 s (bands at 50 k-points) on 4 vCPUs (Intel Xeon).", "Together these used 1.8 vCPU-minutes."]}}